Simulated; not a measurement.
{"step": "cyclo[CH(SiH2)CHCHCHCH]* → cyclo[CH(SiH)CHCHCHCH]* + H*", "face": "C54-TiSi₂(111)", "about": "Part of a network of reactions for the thermal atomic layer deposition of TiSi2 on itself. The slab was cut from the crystal at rev-vdW-DF2's lattice (a = 4.805, b = 8.267, c = 8.541 Å), and is 6.9 Å thick, with its lowest 42% of atoms held and Si outermost. In rev-vdW-DF2 it had the lowest surface energy of 26 endings of 9 low-index faces that aren't polar, each in its smallest cell, at chemical potentials midway between those of the film's equilibria with its two neighbouring solids. In rev-vdW-DF2's tests of this slab with Cl, CO and an adatom, a finer k-mesh than the energies' moved an energy of adsorption by up to 0.01 eV (1.1%), a wider cell (where the site was the same) by 0.006 eV (0.5%), and more held layers by 0.04 eV (3.5%), where the percentages are of those energies' mean size. The film is taken to be this form of the crystal, though it may grow in another, or be amorphous.", "method": "Plane-wave PAW DFT in our DFT code. rev-vdW-DF2 made the structures and vibrations, from starts that learned potentials proposed, and r²SCAN+rVV10, optB88-vdW and RPBE are single points on those structures. optB88-vdW is close kin to rev-vdW-DF2, so their agreement shows little, and RPBE has no dispersion, so it binds large fragments too weakly. A star marks what is adsorbed. Each fragment is alone in its cell on a clean face, where a film that grows is crowded and rough. Energies are electronic, with no zero-point energy unless they say so. The slab is Ti24Si48, with its lowest 30 atoms held, in a cell of 1.36 nm² by 22.5 Å, with a dipole correction. Its k-mesh is 2×2 shifted for structures and 3×3 for energies, which are extrapolated from a Gaussian smearing of 0.2 eV. Each energy had a search for lower electronic states. rev-vdW-DF2's also tested for a magnet, and the other methods have spin only where it found one. Wavenumbers are with the slab held still, so by the reduced mass the stretch of a bond to one of its atoms is too low, by up to about half where that atom is much the lighter. Reactants and products are each at their lowest found, and apart, from runs that aren't among those timed here. Atoms count as bonded within 1.22 times the sum of their covalent radii plus 0.1 Å, and hollows of different stacking aren't told apart.", "search": "The learned potential PET-MAD began 18 scans and 40 guesses with the bonds half made, and refined the lowest, which it also tried at 24 other places. Another learned potential climbed from 32 copies of the lowest tops. DFT tried 4 of the lowest paths, and a lower one may exist. Moves between sites and conformers are taken to be faster than the step. One calculator jumped between all these structures, which is the likely cause of any warning on its trajectory's energy.", "known_errors": ["Against 15 barriers of small molecules on Ru, Rh, Ir and NiAl, derived from measurements (three are those of functionals that match molecular beams, one of them RPBE), the mean absolute error was 0.41 eV (46% of the mean size) in rev-vdW-DF2, 0.50 (55%) in r²SCAN+rVV10, 0.35 (39%) in optB88-vdW and 0.16 (18%) in RPBE. On average rev-vdW-DF2 put the 7 from the gas 0.56 eV (77%) too low, the 5 splittings on the surface 0.29 eV (31%) too low and the 3 recombinations 0.28 eV (22%) too high. In rev-vdW-DF2, 29 differences between them of over 0.2 eV (0.87 on average) were 58% off, and 86% had the right sign. So rev-vdW-DF2 missed our pass mark (0.2 eV and 25%, with differences under 50% off and 85% right in sign). RPBE met it. Trends between faces are barely tested. No measured case had a halogen, a precursor or a large ligand, or was on Mo or a silicide.", "A random 162 steps were searched again on PET-MAD alone, about three times as hard and from another seed. In rev-vdW-DF2 its top was over 0.1 eV lower (about 14% of a typical barrier) in 24, and that much higher in 11. Only 10 of the lower ones were converged saddles that lead to the products, and those were at most 0.5 eV lower.", "As a test of the program alone, VASP made r²SCAN+rVV10 single points on the same structures for 1099 steps of smaller fragments without spin. Its barriers differed from our DFT code's by a mean 0.004 eV (0.6% of their mean size), and by at most 0.03."], "outcome": "The top is a saddle that was converged on DFT's forces, with a negative curvature along its mode. DFT relaxations from its two sides gave the structures before and after it. Those could stop at 0.05 eV/Å, so either may be a shelf and no true minimum.", "top_above_the_reactants_eV": {"rev-vdW-DF2": 0.27, "r²SCAN+rVV10": 0.36, "optB88-vdW": 0.29, "RPBE": 0.26, "range": "0.10 eV, 34% of their mean size (0.09 eV without RPBE)"}, "reaction_energy_eV": {"rev-vdW-DF2": -0.3, "r²SCAN+rVV10": -0.29, "optB88-vdW": -0.24, "RPBE": -0.22, "range": "0.08 eV, 30% of their mean size (0.06 eV without RPBE)", "signs": "agree"}, "rates": {"about": "By transition-state theory, at kT/h over the highest in free energy of the top and the two sides, with no tunnelling, diffusion or count of equivalent paths. Where two fragments meet, a constant is per site, and is to be multiplied by both coverages. The adsorbate's atoms vibrate harmonically on a rigid slab, with imaginary modes and those under 50 cm⁻¹ raised to that, which understates the entropy of what is loosely bound.", "°C": [200, 300, 400], "forward": {"rev-vdW-DF2_zero_point_change_to_the_top_eV": -0.06, "rev-vdW-DF2_prefactor_over_the_top_at_300_°C_per_s": "6.5e+12", "log10_rate_constant_per_s": {"rev-vdW-DF2": [10.5, 10.9, 11.3], "r²SCAN+rVV10": [9.5, 10.1, 10.6], "optB88-vdW": [10.3, 10.8, 11.1], "RPBE": [10.6, 11.0, 11.3], "range": [1.1, 0.9, 0.7], "range_without_RPBE": [1.0, 0.8, 0.7]}}, "backward": {"rev-vdW-DF2_zero_point_change_to_the_top_eV": -0.02, "rev-vdW-DF2_prefactor_over_the_top_at_300_°C_per_s": "5.1e+12", "log10_rate_constant_per_s": {"rev-vdW-DF2": [6.8, 7.8, 8.6], "r²SCAN+rVV10": [5.9, 7.1, 8.0], "optB88-vdW": [7.1, 8.1, 8.8], "RPBE": [7.7, 8.6, 9.3], "range": [1.8, 1.5, 1.3], "range_without_RPBE": [1.2, 1.0, 0.8]}}}, "in_rev-vdW-DF2": {"apart": {"cyclo[CH(SiH2)CHCHCHCH]*": "Si to 1 Si and 1 Ti; H to 1 Ti", "H*": "H to 1 Si and 1 Ti", "cyclo[CH(SiH)CHCHCHCH]*": "Si to 2 Si and 1 Ti"}, "along_the_path": {"before": {"eV_against_the_top_on_the_structures_mesh": -0.19, "parting_Si1–H3_Å": 1.51, "bonded": "Si to 1 Si and 1 Ti"}, "top": {"eV_against_the_top_on_the_structures_mesh": 0.0, "parting_Si1–H3_Å": 2.2, "bonded": "Si to 1 Si and 1 Ti; H to 1 Si"}, "after": {"eV_against_the_top_on_the_structures_mesh": -0.02, "parting_Si1–H3_Å": 2.67, "bonded": "Si to 2 Si and 1 Ti; H to 1 Si"}}, "at_the_top": {"bonds_to_the_slab_Å": {"Si1–Ti(s)": [2.49], "Si1–Si(s)": [2.52], "H3–Si(s)": [1.57]}, "own_bonds_Å": {"Si1–H2": 1.51, "Si1–C4": 1.95, "C4–C6": 1.47, "C6–C8": 1.37, "C8–C10": 1.44, "C4–C12": 1.49, "C10–C12": 1.37}, "bader_charge_e": -0.62, "bader_charges_e": {"Si1": 1.22, "C4": -0.57, "C6": -0.05, "C8": -0.04, "C10": -0.03, "C12": -0.1}, "work_function_eV": {"clean": 4.68, "with_it": 4.37}, "d_band_centre_of_the_bonded_atoms_when_clean_eV": 1.13, "largest_move_of_a_slab_atom_Å": 0.35, "wavenumbers_cm-1": "79i 29 54 67 97 127 195 267 356 427 536 565 582 662 712 736 781 810 817 887 894 914 947 988 1032 1072 1102 1213 1282 1380 1413 1515 1725 2057 3009 3104 3115 3127 3133", "structure_Å": "Si1 0.00 0.00 1.48; H2 -1.18 0.72 2.09; H3 -0.94 -1.97 1.77; C4 1.02 -0.37 3.10; H5 0.27 -0.71 3.82; C6 2.21 -1.20 2.88; H7 2.19 -2.28 2.76; C8 3.31 -0.38 2.84; H9 4.34 -0.70 2.66; C10 2.90 0.98 3.04; H11 3.57 1.85 3.03; C12 1.55 1.02 3.25; H13 0.94 1.89 3.48; Ti(s) 0.37 -0.05 -0.98; Si(s) -1.10 -1.88 0.21"}}, "run_times": ["a search for a fragment's poses with the learned potential PET-MAD (85 atoms): 539 s on 16 vCPUs (AMD EPYC).", "a search for a step's saddles with the learned potential PET-MAD (85 atoms): 714 s on 16 vCPUs (AMD EPYC).", "rev-vdW-DF2 search for a saddle and its ends in our DFT code, with the learned potential PET-MAD choosing the steps, 2 runs (85 atoms): 255 to 808 s each on 16 vCPUs (AMD EPYC, Intel Xeon).", "rev-vdW-DF2 relaxation of a slab in our DFT code (72 atoms): 25 s on 16 vCPUs (AMD EPYC).", "rev-vdW-DF2 single point on a slab in our DFT code, with a search for lower electronic states, 3 runs (72 to 85 atoms): 15 to 380 s each on 16 vCPUs (AMD EPYC).", "r²SCAN+rVV10 single point on a slab in our DFT code, with a search for lower electronic states, 2 runs (72 to 85 atoms): 68 to 135 s each on 16 vCPUs (AMD EPYC).", "optB88-vdW single point on a slab in our DFT code, with a search for lower electronic states, 2 runs (72 to 85 atoms): 23 to 34 s each on 16 vCPUs (AMD EPYC).", "RPBE single point on a slab in our DFT code, with a search for lower electronic states, 2 runs (72 to 85 atoms): 26 to 31 s each on 16 vCPUs (AMD EPYC).", "searches for saddles and their ends with a learned potential, and not DFT (85 atoms): 17 s on one shared H100.", "rev-vdW-DF2 force constants of an adsorbate by finite differences in our DFT code, 3 runs (85 atoms): 262 to 437 s each on 16 vCPUs (AMD EPYC)."]}